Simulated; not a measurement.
{"formula": "Mo5SiB2", "space_group": "I4/mcm", "property": "optical response and colour of a metal", "method": {"name": "r²SCAN", "program": "dft", "known_error": "In our tests on 21 metals, its reflectance near 633 nm missed the measured one by 4 percentage points in the median, but by 19 to 28 in copper, TiN and AuAl₂, and in an earlier test by 38 in VN."}, "notes": ["The spectrum is that of independent particles, without local fields or spin–orbit coupling. The free electrons' damping isn't calculated, but taken as 0.1 eV. The transitions between bands are smeared by 0.1 eV, and their lifetimes, which would smooth peaks and dips, are left out.", "A reflectance is a flat surface's at normal incidence, and the colour is that of its mirror reflection in daylight. They and ε are means over polarisations. The film is free-standing and has that mean ε, and the sunlight is AM1.5G. The sphere is far smaller than the wavelength, and a value for a range is a mean over photon energy. The dip is the lowest clear local minimum from 390 to 750 nm, and its place is only rough.", "The lowest plasmon is taken as the first energy at which ε₁ rises through zero with an ε₂ under 2, or under 5 if that zero is sharp."], "structure": {"cell": {"a": 6.021, "c": 11.098}, "sites": [["Mo", "4c", 0, 0, 0], ["Mo", "16l", 0.1653, 0.6653, 0.1389], ["Si", "4a", 0, 0, 0.25], ["B", "8h", 0.3804, 0.8804, 0]], "relaxed_in": "r²SCAN", "starting_structure": "a measured one from the Crystallography Open Database"}, "values": {"unscreened_plasma_energy_of_free_electrons_eV": 4.79, "least_unscreened_plasma_energy_over_polarisations_eV": 4.61, "polarisation_of_plasmon_and_onset": "none, as they are those of the mean ε", "lowest_plasmon_eV": null, "interband_onset_eV": null, "reflectance_percent": {"450 nm": 47, "550 nm": 53, "633 nm": 63, "650 nm": 65}, "permittivity_at_633_nm": {"ε1": -9.0, "ε2": 16}, "dip_in_reflectance": {"wavelength_nm": 400, "reflectance_percent": 45}, "interband_ε2": {"0.5 eV": 151, "0.75 eV": 80, "1 eV": 60, "1.25 eV": 37, "1.5 eV": 26, "2 eV": 15, "3 eV": 14, "5 eV": 14}, "plasmonic_quality_−ε1/ε2_at_633_nm": 0.55, "colour_CIELAB": {"L*": 79, "a*": 4, "b*": 7, "C*": 8}, "sunlight_absorbed_by_an_opaque_piece_percent": 33, "daylight_through_a_10_nm_film_percent": 28, "width_of_hyperbolic_range_eV": 0.0, "absorption_of_a_small_sphere_in_water_um2_per_um3": {"400 to 700 nm": 16, "700 to 1350 nm": 3.3}, "mean_interband_ε2_from_800_to_2500_nm": 63}, "ground_state": {"method": "r²SCAN", "program": "dft", "energy_above_hull_meV_per_atom": 3, "magnetic_order": "none"}, "notes_on_the_results": {"notes": ["The free electrons' plasma energy is 4.79 eV (4.6 across c and 5.1 along c). The mean ε₁ first rises through zero at 2.60 eV, but with an ε₂ of 14 that is too damped to count as a plasmon. The mean ε has no plasmon up to 24 eV.", "The mean ε₂ of the transitions between bands is already over 1 at 0.3 eV, the lowest energy that is looked at, so no onset is given.", "The absorption of a small sphere of it in water has no strong, clear peak between 0.5 and 5 eV, but rises to 39 μm² per μm³ by 5 eV. The sphere's plasmon needs ε₁ near −3.5 and a small ε₂.", "From 3.59 eV to 3.78 eV, ε₁ is negative for one polarisation and positive for another, and that is the widest of several such stretches. But to count as hyperbolic it has to be larger in size than ε₂ in both, and no such range is 0.05 eV wide. Within that stretch it comes nearest at 3.68 eV, where ε is 2.0 + 16i across c and −0.31 + 15i along c."]}, "run_times": {"this_property": ["r²SCAN single point with independent-particle optics (16 atoms, 288 k-points, 114 empty bands): 27 min on 4 vCPUs (AMD EPYC)."]}}